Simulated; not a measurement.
{"formula": "La4FeGa3O12", "space_group": "P-1", "property": "magnetic ground state among collinear orders", "method": {"name": "r²SCAN+U (U = 2.5 eV on Fe)", "program": "dft", "known_error": "On oxides and halides with a U in our tests, it told rightly whether a magnet has a net moment or is an antiferromagnet in 158 of 184, missed measured ordered moments by 0.3 μB on average, and gave an order to 10 of 11 that really have none. Its competing phases and elements may have used any of our builds. Put on one zero, their energies agreed within 0.13 meV per atom in nine of ten, but about one magnetic run in fifty ended in another state."}, "notes": ["The moments are spins alone, and a site's is that within a sphere whose radius is about 0.4 of its atom's shortest bond.", "A label such as O1 counts that element's sites, in the structure's order.", "In our tests on oxides, the gap in r²SCAN with a U missed measured ones by 0.5 eV on average, and was about as often too wide as too narrow."], "caution": "Some of these results are doubtful; see the notes after them.", "values": {"magnetic_order": "antiferromagnetic", "kind_of_order_is_decided_in_this_method": true, "net_moment_μB_per_formula_unit": 0.0, "site_moments_μB": {"Fe": [3.98, -3.98], "O1": [0.09, -0.09], "O2": [0.09, -0.09], "O5": [0.09, -0.09]}, "list_of_orders": [{"order": "the ground state's order (spins opposed in all of the Fe–Fe pairs at 5.53 Å and none at 7.81 Å)", "energy_meV_per_magnetic_atom": -11.9}, {"order": "spins opposed in all of the Fe–Fe pairs at 5.53 Å and all at 7.81 Å", "energy_meV_per_magnetic_atom": -11.8}, {"order": "spins opposed in half of the Fe–Fe pairs at 5.53 Å and none at 7.81 Å", "energy_meV_per_magnetic_atom": -7.2}, {"order": "spins opposed in half of the Fe–Fe pairs at 5.53 Å and all at 7.81 Å", "energy_meV_per_magnetic_atom": -7.0}, {"order": "parallel spins", "energy_meV_per_magnetic_atom": 0}]}, "structure": {"cell": {"a": 5.534, "b": 5.525, "c": 7.81, "alpha": 90.03, "beta": 89.97, "gamma": 89.99}, "sites": [["La", "2i", 0.0063, 0.476, 0.2511], ["La", "2i", 0.4947, 0.9754, 0.2509], ["Fe", "1a", 0, 0, 0], ["Ga", "1b", 0, 0, 0.5], ["Ga", "1e", 0.5, 0.5, 0], ["Ga", "1h", 0.5, 0.5, 0.5], ["O", "2i", 0.0706, 0.9893, 0.747], ["O", "2i", 0.223, 0.7174, 0.038], ["O", "2i", 0.2258, 0.7247, 0.4613], ["O", "2i", 0.2749, 0.225, 0.4615], ["O", "2i", 0.2826, 0.2217, 0.0378], ["O", "2i", 0.4276, 0.4893, 0.749]], "relaxed_in": "r²SCAN+U (U = 2.5 eV on Fe)", "starting_structure": "a calculated one from the Materials Project"}, "ground_state": {"method": "r²SCAN+U", "program": "dft", "energy_above_hull_meV_per_atom": 6}, "notes_on_the_results": {"notes": ["By their coarse meshes of k-points, the list's energies can be several meV off.", "Spins are opposed in all of the Fe–Fe pairs at 5.53 Å and in none at 7.82 Å. The spins form alternating (110) layers, 3.9 Å apart.", "This is the lowest state found from nine collinear starts. The list's distances and energies, per Fe, are from rougher runs with fewer k-points, on the structure relaxed from parallel spins. With the full k-points, and relaxed only where that promised a gain, this state lies 11.8 meV per Fe below parallel spins. Relaxing this order promised next to no gain, so its structure is the one to which the parallel start relaxed. The list leaves out further states, from −0.1 up."]}}